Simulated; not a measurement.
{"formula": "Na2USnCl8", "space_group": "P2/m", "property": "Bader charges", "method": {"name": "r²SCAN+U (U = 1 eV on uranium), with Bader's analysis of the density", "program": "our DFT code", "known_error": "In our tests on over 100 crystals, our DFT code's and VASP's mean charges of an element differed by 0.01 e in the median, and by about 0.3 e at most, in perchlorates, where our DFT code's match a calculation with all the electrons."}, "notes": ["Sites are numbered by element in the order of the structure's list, and are given only where an element's atoms differ by 0.05 e or more.", "A Bader charge is not an oxidation state: in a salt it's usually smaller, and in an alloy it also counts how the atoms share the space.", "Our own script averages the atoms' charges, and gives any maximum of the density on a bond between two like atoms of a non-metal or metalloid to those atoms.", "The values leave out spin–orbit coupling.", "The remaining notes are on the crystal's structure and ground state.", "The ground state's moments on uranium are the spins alone, without the orbital moments that spin–orbit coupling brings. The real moments on uranium, and their order, may be quite different, or they may vanish.", "In our tests on UO₂, CeO₂ and CeF₃, the gap in r²SCAN+U was about 1 to 3 eV too narrow (against the measured gaps in Chen and Kaltsoyannis, J. Phys. Chem. C 126, 11426, 2022; Lukens et al., Chemical Science, 2023; and Itoh et al., Journal of Luminescence, 2009).", "r²SCAN+U can choose the wrong magnetic order, or give one to a crystal that really has none."], "caution": "The crystal's structure or ground state is in some doubt; see the notes after the results.", "values": {"mean_charges_e": {"Na": 0.89, "U": 2.45, "Sn": 1.38, "Cl": -0.7}, "charges_of_unlike_sites_e": {"Cl1": -0.72, "Cl2": -0.77, "Cl3": -0.66}, "mean_basin_volumes_Å3": {"Na": 9.7, "U": 19.1, "Sn": 23.3, "Cl": 35.6}}, "structure": {"cell": {"a": 6.316, "b": 8.531, "c": 6.556, "beta": 92.52}, "sites": [["Na", "2i", 0, 0.259, 0], ["U", "1g", 0.5, 0, 0.5], ["Sn", "1h", 0.5, 0.5, 0.5], ["Cl", "2m", 0.2325, 0, 0.1776], ["Cl", "2n", 0.2247, 0.5, 0.172], ["Cl", "4o", 0.2791, 0.2277, 0.6612]], "relaxed_in": "r²SCAN+U (U = 1 eV on uranium)", "starting_structure": "a calculated one from the Alexandria database"}, "ground_state": {"method": "r²SCAN+U", "program": "our DFT code", "energy_above_hull_meV_per_atom": 39, "magnetic_order": "ferromagnetic", "kind_of_order_is_decided_in_this_method": false}, "notes_on_the_results": {"notes": ["The remaining notes are on the crystal's structure and ground state.", "The magnetic order is undecided, since the lowest states are too close to rank with confidence."]}, "run_times": {"this_property": ["Our DFT code, r²SCAN+U single point with Bader charges (12 atoms, 108 k-points, spin-polarised): 13 s on 16 vCPUs (AMD EPYC)."]}}